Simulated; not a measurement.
{"formula": "Mn2(TeO3)Br2", "space_group": "P2_1/m", "property": "band gap", "method": {"name": "HSE06, without phonons or spin–orbit coupling, but for the values that name the coupling", "program": "dft", "known_error": "We have no test on such magnets, and in our tests on 44 magnetic insulators of 3d metals HSE06 missed the measured gap by 0.7 eV on average."}, "notes": ["Whether the gap is direct is judged in the zone of the magnetic cell, which is twice as large as the crystal's primitive cell and folds its bands.", "Excitations within a partly filled d shell can absorb light far below this gap.", "That is with the moments along c, and is only an estimate, since a magnet's band edges may be other states in the two methods.", "The remaining notes are on the crystal's structure and ground state.", "r²SCAN+U+rVV10 can choose the wrong magnetic order, or give one to a crystal that really has none."], "values": {"band_gap_eV": 3.83, "gap_type": "indirect", "least_direct_gap_eV": 3.87, "band_gap_with_spin_orbit_eV": 3.77, "sizes_of_the_largest_moments_within_atomic_spheres_μB": {"Mn": 4.22}}, "structure": {"cell": {"a": 5.418, "b": 6.863, "c": 8.382, "beta": 106.15}, "sites": [["Mn", "2a", 0, 0, 0], ["Mn", "2e", 0.2862, 0.25, 0.7995], ["O", "2e", 0.2646, 0.25, 0.0732], ["O", "4f", 0.2647, 0.546, 0.8555], ["Te", "2e", 0.5969, 0.25, 0.242], ["Br", "2e", 0.1589, 0.25, 0.4773], ["Br", "2e", 0.754, 0.25, 0.7589]], "relaxed_in": "r²SCAN+U+rVV10 (U = 1.7 eV on Mn)", "starting_structure": "a guess, made by putting other elements into another crystal's structure, and relaxing or resizing it with learned potentials"}, "ground_state": {"method": "r²SCAN+U+rVV10", "program": "dft", "energy_above_hull_meV_per_atom": 11, "band_gap_eV": 2.97, "band_gap_with_spin_orbit_eV": 2.91, "magnetic_order": "antiferromagnetic"}, "notes_on_the_results": {"notes": ["The gap with spin–orbit coupling is HSE06's, less the 0.06 eV that the coupling takes from the gap in r²SCAN+U+rVV10 on this structure."]}, "run_times": {"this_property": ["HSE06 single point with band energies (32 atoms, 12 k-points, bands at 6 k-points, spin-polarised): 56 s on 32 vCPUs (Intel Xeon)."]}}